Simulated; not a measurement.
{"formula": "Ni2As2O7", "space_group": "P1", "property": "relaxed structure and formation energy", "method": {"name": "r²SCAN+U (U = 2.4 eV on Ni)", "program": "dft", "known_error": "On oxides and halides with a U in our tests, it missed measured formation enthalpies by 0.03 eV per atom and volumes by 1% on average. Its competing phases and elements may have used any of our builds. Put on one zero, their energies agreed within 0.13 meV per atom in nine of ten, but about one magnetic run in fifty ended in another state."}, "notes": ["A learned potential took the relaxation's first steps, and DFT finished it. No distortion of lower symmetry was looked for, except any that an order of spins or orbitals brings, so the crystal may be unstable against one.", "The hull is built from a list of measured and predicted phases of these elements, in the same method. Most of those were relaxed by a learned potential and then loosely by DFT, which in a few left the potential's cell as it was.", "The energies of the metals with a U, and of O₂, F₂ and Cl₂, each have a shift that is fitted to measured formation enthalpies.", "A label such as Ni1 counts that element's sites, in the structure's order.", "The formation energy is relative to Ni's fitted energy, black As (not its usual form) and O₂'s fitted energy.", "Its gap is called direct or indirect in the zone of the magnetic cell, which is twice as large as the crystal's primitive cell and folds its bands.", "In our tests on oxides of divalent Mn or Ni, the gap in r²SCAN with a U was mostly too narrow, by up to 1.8 eV.", "r²SCAN+U can choose the wrong magnetic order, or give one to a crystal that really has none."], "values": {"formation_energy_eV_per_atom": -1.39, "energy_above_hull_meV_per_atom": 25, "band_gap_eV": 3.22, "gap_is_direct": false, "least_direct_gap_eV": 3.25, "density_g_per_cm3": 4.99, "volume_Å3_per_atom": 11.47, "magnetic_order": "antiferromagnetic", "kind_of_order_is_decided_in_this_method": true, "net_moment_μB_per_formula_unit": 0.0, "dimensions_of_bonding": 3, "is_polar": true, "nearest_neighbours_Å": {"As–O": 1.63, "Ni–O": 1.97}, "neighbours": {"Ni1, Ni3, Ni4, Ni5 and Ni6": "6 O at 1.97 to 2.22 Å", "Ni2": "6 O at 2.03 to 2.19 Å", "As1, As2, As3, As4 and As5": "4 O at 1.63 to 1.76 Å [AsO₄ tetrahedron, angles 94 to 120°]", "As6": "5 O (4 at 1.69 to 1.79 and 1 at 2.16 Å)", "O1, O3, O4, O6, O7, O8, O10, O11, O12, O13, O14, O16, O18, O19, O20 and O21": "1 As at 1.66 to 1.71 Å and 2 Ni at 2.02 to 2.22 Å", "O2 and O9": "2 As at 1.71 to 1.74 Å (148 to 154° apart)", "O5": "2 As at 1.71 and 2.16 Å and 2 Ni at 2.10 and 2.13 Å", "O15": "2 As at 1.76 and 1.79 Å (126° apart) and 1 Ni at 2.16 Å", "O17": "1 As at 1.63 Å and 1 Ni at 1.97 Å (As–O–Ni 155°)"}, "shortest_distances_of_other_pairs_Å": {"Ni–Ni": 3.1}, "lowest_mixture_of_other_formulas": [{"formula": "Ni3(AsO4)2", "space_group": "Cmce", "share_of_atoms": 0.591, "formation_energy_eV_per_atom": -1.414, "structure_is_from": "the Materials Project"}, {"formula": "NiAs2O6", "space_group": "P-31m", "share_of_atoms": 0.409, "formation_energy_eV_per_atom": -1.414, "structure_is_from": "the Materials Project"}], "energy_above_that_mixture_meV_per_atom": 25}, "measured": ["Measured at 295 K: a = 5.297 Å, b = 7.574 Å, c = 10.161 Å, α = 72.87°, β = 75.75° and γ = 85.15° (Weil and Stöger, Acta Crystallographica B, 2010; COD 2104873). The relaxed volume is 0.3% larger. In the measured cell, the relaxed fractional coordinates put every atom within 0.08 Å of its measured place.", "Measured: volume 11.44 Å³/atom (295 K, diffraction)."], "structure": {"cell": {"a": 5.294, "b": 7.582, "c": 10.19, "alpha": 72.62, "beta": 75.91, "gamma": 84.98}, "sites": [["Ni", "1a", 0, 0, 0], ["Ni", "1a", 0.1284, 0.6005, 0.2111], ["Ni", "1a", 0.279, 0.7129, 0.6582], ["Ni", "1a", 0.4384, 0.3354, 0.8722], ["Ni", "1a", 0.6323, 0.3612, 0.3342], ["Ni", "1a", 0.7847, 0.9499, 0.5443], ["As", "1a", 0.1902, 0.1659, 0.2259], ["As", "1a", 0.2452, 0.1407, 0.6584], ["As", "1a", 0.548, 0.7819, 0.9005], ["As", "1a", 0.5685, 0.7994, 0.3106], ["As", "1a", 0.8567, 0.5075, 0.5628], ["As", "1a", 0.8785, 0.4155, 0.9872], ["O", "1a", 0.0022, 0.6994, 0.5557], ["O", "1a", 0.0336, 0.3303, 0.6489], ["O", "1a", 0.0837, 0.9769, 0.6336], ["O", "1a", 0.1285, 0.513, 0.8534], ["O", "1a", 0.1627, 0.2074, 0.0559], ["O", "1a", 0.2702, 0.7853, 0.0219], ["O", "1a", 0.2879, 0.122, 0.821], ["O", "1a", 0.3479, 0.3384, 0.2384], ["O", "1a", 0.3862, 0.975, 0.2235], ["O", "1a", 0.4152, 0.6116, 0.3169], ["O", "1a", 0.5206, 0.8333, 0.7307], ["O", "1a", 0.5251, 0.188, 0.5349], ["O", "1a", 0.5418, 0.8256, 0.471], ["O", "1a", 0.5541, 0.4804, 0.6655], ["O", "1a", 0.6, 0.5413, 0.9341], ["O", "1a", 0.7487, 0.2241, 0.9739], ["O", "1a", 0.8064, 0.8709, 0.9142], ["O", "1a", 0.8681, 0.4713, 0.1384], ["O", "1a", 0.8698, 0.8316, 0.2074], ["O", "1a", 0.8774, 0.4878, 0.4006], ["O", "1a", 0.9045, 0.121, 0.342]], "relaxed_in": "r²SCAN+U (U = 2.4 eV on Ni)", "before_relaxation": {"source": "a measured one from the Crystallography Open Database", "space_group": "P1", "cell": {"a": 5.297, "b": 7.574, "c": 10.161, "alpha": 72.87, "beta": 75.75, "gamma": 85.15}, "sites": [["Ni", "1a", 0, 0, 0], ["Ni", "1a", 0.1295, 0.6011, 0.2109], ["Ni", "1a", 0.2808, 0.7106, 0.659], ["Ni", "1a", 0.4398, 0.3324, 0.8734], ["Ni", "1a", 0.6319, 0.3603, 0.3343], ["Ni", "1a", 0.7883, 0.9484, 0.5439], ["As", "1a", 0.1928, 0.1652, 0.2257], ["As", "1a", 0.2468, 0.1406, 0.6571], ["As", "1a", 0.5472, 0.7823, 0.9004], ["As", "1a", 0.5701, 0.7989, 0.3109], ["As", "1a", 0.8603, 0.5064, 0.5625], ["As", "1a", 0.8773, 0.4183, 0.986], ["O", "1a", 0.0046, 0.6983, 0.5573], ["O", "1a", 0.0429, 0.332, 0.6408], ["O", "1a", 0.0845, 0.9758, 0.634], ["O", "1a", 0.1299, 0.5118, 0.8533], ["O", "1a", 0.1679, 0.2025, 0.0565], ["O", "1a", 0.2679, 0.7853, 0.0208], ["O", "1a", 0.2843, 0.1229, 0.8202], ["O", "1a", 0.3477, 0.3388, 0.2382], ["O", "1a", 0.3877, 0.9752, 0.2294], ["O", "1a", 0.4173, 0.6127, 0.3147], ["O", "1a", 0.5213, 0.8318, 0.7307], ["O", "1a", 0.5285, 0.1854, 0.5341], ["O", "1a", 0.5462, 0.8198, 0.4728], ["O", "1a", 0.5605, 0.4763, 0.6677], ["O", "1a", 0.6005, 0.5425, 0.9344], ["O", "1a", 0.7519, 0.2249, 0.9734], ["O", "1a", 0.7993, 0.8737, 0.9162], ["O", "1a", 0.8703, 0.4683, 0.1387], ["O", "1a", 0.8715, 0.832, 0.2069], ["O", "1a", 0.8748, 0.4891, 0.4003], ["O", "1a", 0.9081, 0.1205, 0.3428]]}}, "notes_on_the_results": {"notes": ["Through its 6 O, Ni1 shares edges with 2 Ni and 1 As, and corners with 1 Ni (Ni–O–Ni 141°) and 5 As. Through their 6 O, Ni2, Ni3, Ni5 and Ni6 each share edges with 3 Ni, and corners with 6 As. Through its 6 O, Ni4 shares edges with 2 Ni and 2 As, and corners with 1 Ni (Ni–O–Ni 141°) and 4 As. Through its 4 O, As1 shares corners with 6 Ni and 2 As (As–O–As 116 to 148°). Through their 4 O, As2 to As5 each share corners with 6 Ni and 1 As (As–O–As 126 to 154°). Through its 5 O, As6 shares edges with 3 Ni, and corners with 3 Ni and 2 As (As–O–As 116 to 126°).", "Another structure of this formula, one built by analogy with a form of Ni₂P₂O₇, in space group P2_1/c, lies 7 meV per atom above the crystal.", "The relaxed crystal is itself among the listed phases, one from the Materials Project, and the Materials Project or the COD lists a sample in its space group.", "Occupations of the d shells' natural orbitals, out of 1 for each spin, with U = 2.4 eV on Ni: Ni1, majority 1.00 × 3, 0.99 × 2 and minority 1.00 × 2, 0.99, 0.13, 0.11; Ni2, majority 1.00 × 4, 0.99 and minority 1.00 × 3, 0.12, 0.11; Ni3, majority 1.00 × 3, 0.99 × 2 and minority 1.00 × 2, 0.99, 0.13, 0.10; Ni4, majority 1.00 × 4, 0.99 and minority 1.00 × 2, 0.99, 0.13, 0.11. Other sites are left out."]}, "run_times": {"relaxation_and_ground_state": ["The learned potential PET-OMat, first guess at the structure, which DFT may not use (33 atoms): 11 s on 4 vCPUs (Intel Xeon).", "r²SCAN+U single point, 56 runs: from 18 s (33 atoms, 30 k-points, light settings) to 3.4 min (66 atoms, 60 k-points, spin-polarised) on 16 vCPUs (AMD EPYC), summing to 36 min.", "r²SCAN+U relaxation (33 atoms, 30 k-points, spin-polarised, 6 steps): 53 s on 16 vCPUs (AMD EPYC).", "r²SCAN+U single point with band energies, 2 runs (66 atoms, 60 k-points, spin-polarised): 6.3 min (bands at 51 k-points) and 6.7 min (bands at 81 k-points) on 16 vCPUs (AMD EPYC).", "Together these used 13 vCPU-hours."]}}